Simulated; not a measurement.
{"formula": "LiFeF6", "space_group": "P4_2nm", "property": "electric field gradients and quadrupole couplings", "method": {"name": "r²SCAN+U (U = 2.5 eV on Fe)", "program": "dft", "known_error": "In our tests on 74 crystals, none a known magnet or with a U, 83 quadrupole couplings lay typically 10% from the measured ones, but small ones can be far off, and in four salts with nearly degenerate d orbitals Fe's Mössbauer splittings were mostly 1.6 to 3 times too large."}, "notes": ["The gradients are for atoms at rest. Vzz is the tensor's principal value of largest size. A coupling is the size of eQVzz/h, for the isotope's tabulated quadrupole moment Q (Stone, IAEA, INDC(NDS)-0833, 2021). A site's number counts its element's sites in the structure's order.", "The gradients are those of the magnetic state, whose order, uneven filling of the orbitals or slight distortion can give a site a gradient or an asymmetry that the structure's symmetry forbids. Where it makes a site's atoms differ, the largest is given. An NQR line leaves out the hyperfine field of that order, which would split it.", "The remaining notes are on the crystal's structure and ground state.", "In our tests on five chlorides and bromides, the gap in r²SCAN with a U was up to 1.5 eV too narrow. We have tested no fluoride, whose gap may be several eV too narrow.", "r²SCAN+U can choose the wrong magnetic order, or give one to a crystal that really has none."], "caution": "The crystal's structure or ground state is in some doubt; see the notes after the results.", "structure": {"cell": {"a": 4.669, "c": 8.422}, "sites": [["Li", "2a", 0, 0, 0], ["Fe", "2a", 0, 0, 0.3539], ["F", "4c", 0.1816, 0.1816, 0.2016], ["F", "4c", 0.1904, 0.1904, 0.4992], ["F", "4c", 0.2341, 0.2341, 0.8544]], "relaxed_in": "r²SCAN+U (U = 2.5 eV on Fe)", "starting_structure": "a calculated one from the Materials Project"}, "values": {"sites": {"Li": {"Vzz_1e21_V_per_m2": 0.037, "asymmetry": 0.8, "Vzz_axis": "along c", "isotope": "7Li", "quadrupole_coupling_size_MHz": 0.035, "highest_NQR_line_MHz": 0.019}, "Fe": {"Vzz_1e21_V_per_m2": 0.43, "asymmetry": 0.27}, "F1": {"Vzz_1e21_V_per_m2": 20.0, "asymmetry": 0.08}, "F2": {"Vzz_1e21_V_per_m2": 19.3, "asymmetry": 0.08}, "F3": {"Vzz_1e21_V_per_m2": 20.0, "asymmetry": 0.04}}}, "ground_state": {"method": "r²SCAN+U", "program": "dft", "energy_above_hull_meV_per_atom": 9, "magnetic_order": "ferromagnetic", "kind_of_order_is_decided_in_this_method": false}, "notes_on_the_results": {"notes": ["The remaining notes are on the crystal's structure and ground state.", "The crystal lies 9 meV per atom above another structure of this formula, one built by analogy with a form of LiMnF₆, in space group R-3.", "The magnetic order is undecided, since the lowest states are too close to rank with confidence.", "The gap depends on the order: in r²SCAN+U and on the same k-points, another state, with opposed spins and no net moment, has a gap that is 0.10 eV wider."]}, "run_times": {"this_property": ["r²SCAN+U single point with electric field gradients (16 atoms, 256 k-points, spin-polarised): 88 s on 4 vCPUs (Intel Xeon)."]}}